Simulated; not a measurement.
{"material": "amorphous Hf₀.₈Si₀.₂O₂ on Si", "family": "amorphous insulators on silicon, germanium and other cubic channels", "design": {"channel": "Si", "host": "Hf", "guest": "Si", "share": 0.2, "nitrogen": 0}, "what": "one periodic stack of amorphous Hf₀.₈Si₀.₂O₂ and Si(001), with two interfaces", "formula": "Hf32O96Si96", "method": "A stack is periodic, with two abrupt interfaces on Si(001), and has no native oxide, interlayer, hydrogen or fixed charge. The insulator has just enough extra anions to take the electrons of the faces' cut bonds. The insulator was melted and quenched between the faces by the learned potential PET-MAD, with every mass set to 25 u, under restraints that keep the channel whole, its back bonds free of anions, the anions apart and the film unpolarised. Then r²SCAN relaxed it for up to about eight steps at one k-point, with the channel's inner planes held, and lined up the two sides by the potentials at their atoms. The insulator's edges are medians over 6 cells of the glass alone, which PET-MAD quenched and r²SCAN relaxed. They are from PBE0 with 1/ε∞ of exact exchange, in one snapshot of PET-MAD's zero-point and 300 K vibrations. The channel's edges are HSE06's at r²SCAN's lattice, with the valence edge raised as spin–orbit coupling raises r²SCAN's. The code is our DFT code, but for the channel's lattice and spin–orbit shift and the glass's ε∞, which are VASP's.", "check_against_measurements": {"summary": "This method failed its check, against internal photoemission from one group on 12 channels and photoemission from seven groups on silicon. Between channels, a change in the insulator's conduction edge over the channel's valence edge was 0.68 eV off (root mean square), where 0.5 was allowed and predicting no change gives 0.70. A change of insulator was 0.69 eV off for electrons, against 0.64, and 0.87 for holes, against 0.92. Without silica, both were about twice as far off as predicting no change. Against internal photoemission, the conduction edges of insulators other than silica lay 0.5 eV too low on silicon, on average, and 0.5 eV too high on germanium. Barriers for holes were 0.7 eV too high on average, and Al₂O₃'s and HfO₂'s on silicon 0.9 to 2.3 eV too high. Nine of the alloy channels weren't compared, SiGe among them. The channel's gap, which the barrier for electrons subtracts, is unchecked, as are the density, the permittivity and the bonds.", "properties": {}}, "caveats": ["The potential feels no long-range field, and it sets where the ions near the interface end up, and so the interface's dipole. Melting eight pairs again in r²SCAN moved their mean barriers by up to 0.7 eV, and the standard errors leave that out.", "A stack has a gap if r²SCAN gives it over 0.3 eV at its one k-point. The others are averaged in, and the mean is unsound if they are the majority.", "By our own rule, a cell is partly crystallised if its cations' strongest Bragg peak is over half a perfect crystal's. Glassy ones have 0.15 to 0.4 of it, and some lie between.", "The hybrid's gaps of these glasses can miss those of real films by about 2 eV either way. Silica's is 9.9 eV against a measured 8.9 (Afanas'ev and Stesmans, 2000)."], "against_photoemission": "This very pair wasn't compared. In the check's Hf₀.₇Si₀.₃O₂ on Si, the insulator's conduction edge over the channel's valence edge is 0.37 eV below the median of 2 series of measurements (whose values span 0.5 eV), and the barrier for holes is 1.20 eV above the median of 2 series of measurements (whose values span 0.6 eV). In the check's Hf₀.₉Si₀.₁O₂ on Si, the insulator's conduction edge over the channel's valence edge is 0.25 eV below one group's measured value, and the barrier for holes is 0.63 eV above one group's measured value. This design may miss by another amount.", "this_stack": {"electron_barrier_ev": 1.388, "hole_barrier_ev": 4.093, "r2scan_gap_at_one_k_point_ev": 1.225}, "mean_of_all_stacks": {"electron_barrier_ev": 1.78, "hole_barrier_ev": 3.702, "percent_with_a_gap": 90.0}, "partly_crystallised": false, "strongest_bragg_peak_of_the_cations": 0.305, "mean_atom_of_the_channel_faces": {"bonds_to_insulator_anions": 2.0, "bonds_to_insulator_cations": 0.0, "bonds_along_the_face": 0.0, "share_with_under_four_bonds": 0.0}, "largest_force_left_ev_angstrom": 0.07, "quench_ps": 13.8, "structure_from_learned_potential": {"lattice_angstrom": [[10.88, 0.0, 0.0], [0.0, 10.88, 0.0], [0.0, 0.0, 31.991]], "sites_fractional": [["Si", 0.0243, 0.0162, 0.4252], ["Si", 0.2347, 0.2192, 0.4263], ["Si", 0.0274, 0.5224, 0.4255], ["Si", 0.2303, 0.7325, 0.4246], ["Si", 0.506, 0.0036, 0.4225], ["Si", 0.7198, 0.2228, 0.4306], ["Si", 0.5133, 0.5218, 0.4282], ["Si", 0.7209, 0.727, 0.4256], ["Si", 0.1303, 0.3722, 0.385], ["Si", 0.3696, 0.1176, 0.381], ["Si", 0.1232, 0.8726, 0.3818], ["Si", 0.3737, 0.6235, 0.3832], ["Si", 0.6219, 0.374, 0.387], ["Si", 0.8725, 0.125, 0.3867], ["Si", 0.6209, 0.8672, 0.3814], ["Si", 0.8731, 0.6224, 0.3853], ["Si", 0.9973, 0.2511, 0.3424], ["Si", 0.2471, 0.9948, 0.3388], ["Si", 0.9949, 0.7481, 0.3407], ["Si", 0.2507, 0.4969, 0.3407], ["Si", 0.4992, 0.25, 0.3416], ["Si", 0.7504, 0.9994, 0.3416], ["Si", 0.4948, 0.7474, 0.3393], ["Si", 0.7492, 0.4955, 0.3422], ["Si", 0.125, 0.125, 0.2976], ["Si", 0.375, 0.375, 0.2976], ["Si", 0.125, 0.625, 0.2976], ["Si", 0.375, 0.875, 0.2976], ["Si", 0.625, 0.125, 0.2976], ["Si", 0.875, 0.375, 0.2976], ["Si", 0.625, 0.625, 0.2976], ["Si", 0.875, 0.875, 0.2976], ["Si", 0.0, 0.0, 0.2551], ["Si", 0.25, 0.25, 0.2551], ["Si", 0.0, 0.5, 0.2551], ["Si", 0.25, 0.75, 0.2551], ["Si", 0.5, 0.0, 0.2551], ["Si", 0.75, 0.25, 0.2551], ["Si", 0.5, 0.5, 0.2551], ["Si", 0.75, 0.75, 0.2551], ["Si", 0.125, 0.375, 0.2125], ["Si", 0.375, 0.125, 0.2125], ["Si", 0.125, 0.875, 0.2125], ["Si", 0.375, 0.625, 0.2125], ["Si", 0.625, 0.375, 0.2125], ["Si", 0.875, 0.125, 0.2125], ["Si", 0.625, 0.875, 0.2125], ["Si", 0.875, 0.625, 0.2125], ["Si", 0.0, 0.25, 0.17], ["Si", 0.25, 0.0, 0.17], ["Si", 0.0, 0.75, 0.17], ["Si", 0.25, 0.5, 0.17], ["Si", 0.5, 0.25, 0.17], ["Si", 0.75, 0.0, 0.17], ["Si", 0.5, 0.75, 0.17], ["Si", 0.75, 0.5, 0.17], ["Si", 0.125, 0.125, 0.1275], ["Si", 0.375, 0.375, 0.1275], ["Si", 0.125, 0.625, 0.1275], ["Si", 0.375, 0.875, 0.1275], ["Si", 0.625, 0.125, 0.1275], ["Si", 0.875, 0.375, 0.1275], ["Si", 0.625, 0.625, 0.1275], ["Si", 0.875, 0.875, 0.1275], ["Si", 0.9968, 0.0046, 0.0854], ["Si", 0.2556, 0.246, 0.0854], ["Si", 0.0017, 0.4994, 0.0834], ["Si", 0.251, 0.7492, 0.0842], ["Si", 0.5025, 0.9985, 0.085], ["Si", 0.7532, 0.2499, 0.0835], ["Si", 0.5018, 0.5027, 0.0843], ["Si", 0.7569, 0.744, 0.0856], ["Si", 0.1317, 0.3718, 0.0436], ["Si", 0.3855, 0.1263, 0.0416], ["Si", 0.1256, 0.8811, 0.0451], ["Si", 0.3803, 0.6311, 0.0403], ["Si", 0.6348, 0.3825, 0.042], ["Si", 0.8778, 0.1278, 0.0393], ["Si", 0.6339, 0.8734, 0.0458], ["Si", 0.8825, 0.6267, 0.0392], ["Si", 0.0351, 0.2281, 0.999], ["Si", 0.2377, 0.0166, 0.0029], ["Si", 0.9831, 0.7854, 0.0008], ["Si", 0.279, 0.4752, 0.0031], ["Si", 0.4932, 0.2766, 0.001], ["Si", 0.7649, 0.9792, 0.0003], ["Si", 0.5349, 0.7368, 0.001], ["Si", 0.7381, 0.5234, 0.9957], ["O", 0.9437, 0.191, 0.618], ["O", 0.5965, 0.1112, 0.8642], ["O", 0.2728, 0.2571, 0.5629], ["O", 0.4483, 0.7456, 0.5429], ["Hf", 0.1371, 0.3019, 0.7333], ["O", 0.1907, 0.462, 0.5105], ["Si", 0.1859, 0.4816, 0.6465], ["O", 0.7828, 0.4874, 0.9486], ["O", 0.2167, 0.5838, 0.8791], ["O", 0.0516, 0.7493, 0.9576], ["Hf", 0.4891, 0.7378, 0.7688], ["O", 0.1952, 0.8638, 0.6877], ["O", 0.7419, 0.5084, 0.7101], ["O", 0.4468, 0.4705, 0.4691], ["Hf", 0.4316, 0.3904, 0.6625], ["Si", 0.045, 0.44, 0.5139], ["Hf", 0.3764, 0.8348, 0.6602], ["O", 0.8628, 0.667, 0.7746], ["Hf", 0.3078, 0.9716, 0.9003], ["O", 0.2389, 0.3912, 0.6845], ["O", 0.8723, 0.8797, 0.987], ["O", 0.5594, 0.2465, 0.9573], ["Hf", 0.6833, 0.2599, 0.8203], ["O", 0.1289, 0.9672, 0.7789], ["O", 0.5351, 0.3779, 0.8121], ["Hf", 0.4357, 0.6404, 0.5929], ["O", 0.5334, 0.7288, 0.6408], ["Hf", 0.0787, 0.7181, 0.8991], ["O", 0.6872, 0.0249, 0.9603], ["O", 0.7296, 0.2329, 0.481], ["O", 0.6871, 0.8175, 0.8926], ["O", 0.2292, 0.5183, 0.9572], ["Hf", 0.6691, 0.1583, 0.9186], ["O", 0.8129, 0.6209, 0.6293], ["O", 0.6958, 0.2181, 0.5791], ["O", 0.9154, 0.6935, 0.8743], ["O", 0.6207, 0.6228, 0.4402], ["O", 0.1715, 0.0712, 0.5984], ["O", 0.0754, 0.7117, 0.7379], ["O", 0.0166, 0.3017, 0.5314], ["O", 0.1971, 0.8999, 0.5444], ["Hf", 0.8384, 0.6023, 0.5691], ["Si", 0.9978, 0.6056, 0.7649], ["O", 0.0783, 0.5722, 0.8055], ["O", 0.6854, 0.3566, 0.8771], ["Hf", 0.2268, 0.8371, 0.7498], ["O", 0.7903, 0.0307, 0.6454], ["O", 0.9897, 0.5364, 0.5472], ["O", 0.382, 0.7399, 0.7169], ["O", 0.2714, 0.4274, 0.7706], ["Hf", 0.8459, 0.4977, 0.8905], ["O", 0.5145, 0.6441, 0.8975], ["Hf", 0.5482, 0.4982, 0.8615], ["O", 0.8779, 0.0072, 0.7324], ["O", 0.414, 0.3966, 0.8892], ["O", 0.1723, 0.8632, 0.8837], ["O", 0.4781, 0.9772, 0.4731], ["Hf", 0.8541, 0.8982, 0.5087], ["Si", 0.1659, 0.4819, 0.914], ["O", 0.5724, 0.4891, 0.6366], ["O", 0.4648, 0.8856, 0.8821], ["O", 0.1031, 0.5956, 0.66], ["O", 0.8449, 0.7695, 0.5498], ["O", 0.3366, 0.0233, 0.8371], ["Hf", 0.5913, 0.3688, 0.5759], ["Hf", 0.3655, 0.1166, 0.5941], ["Hf", 0.9045, 0.1367, 0.6814], ["Hf", 0.6798, 0.6277, 0.6689], ["O", 0.4465, 0.0303, 0.5477], ["O", 0.279, 0.7189, 0.7923], ["O", 0.771, 0.3666, 0.7789], ["Hf", 0.0478, 0.7631, 0.6679], ["O", 0.4612, 0.5984, 0.8126], ["O", 0.9716, 0.4685, 0.7402], ["O", 0.3062, 0.2521, 0.4686], ["O", 0.1339, 0.1177, 0.9884], ["O", 0.3043, 0.7518, 0.6137], ["Hf", 0.3596, 0.8763, 0.5157], ["O", 0.9301, 0.3616, 0.8634], ["O", 0.4624, 0.2615, 0.6212], ["O", 0.5103, 0.2682, 0.5285], ["O", 0.0766, 0.1857, 0.6923], ["O", 0.9774, 0.4601, 0.4687], ["O", 0.4131, 0.9065, 0.7721], ["Hf", 0.5918, 0.118, 0.506], ["Hf", 0.9426, 0.0497, 0.791], ["Hf", 0.8039, 0.8217, 0.7433], ["O", 0.8095, 0.1314, 0.8167], ["O", 0.3979, 0.0043, 0.642], ["O", 0.6223, 0.8354, 0.8051], ["Hf", 0.2618, 0.5569, 0.8147], ["O", 0.7268, 0.0137, 0.532], ["Si", 0.5485, 0.7835, 0.908], ["O", 0.1272, 0.1193, 0.4378], ["O", 0.9771, 0.9546, 0.4678], ["O", 0.3063, 0.2664, 0.8319], ["O", 0.3242, 0.5212, 0.6315], ["Hf", 0.3507, 0.3776, 0.5125], ["O", 0.1109, 0.3976, 0.6151], ["O", 0.7019, 0.4949, 0.5549], ["O", 0.0058, 0.2849, 0.9537], ["O", 0.7645, 0.803, 0.4662], ["O", 0.5403, 0.1511, 0.7869], ["O", 0.1252, 0.6315, 0.4383], ["O", 0.1829, 0.3425, 0.8964], ["O", 0.3264, 0.1571, 0.9072], ["O", 0.7208, 0.5822, 0.8504], ["Si", 0.824, 0.4081, 0.7344], ["O", 0.0735, 0.1059, 0.8522], ["Hf", 0.771, 0.7605, 0.8421], ["O", 0.0253, 0.527, 0.9159], ["Hf", 0.9961, 0.2247, 0.894], ["O", 0.6298, 0.6258, 0.9893], ["O", 0.2911, 0.9516, 0.9614], ["O", 0.3807, 0.3715, 0.9911], ["Hf", 0.205, 0.119, 0.8079], ["O", 0.8684, 0.8818, 0.8045], ["O", 0.0492, 0.2084, 0.7786], ["O", 0.8441, 0.1483, 0.9083], ["O", 0.4402, 0.4774, 0.5604], ["O", 0.6071, 0.1135, 0.4364], ["Hf", 0.815, 0.0882, 0.5894], ["Hf", 0.4215, 0.3015, 0.7716], ["O", 0.2924, 0.7982, 0.4646], ["Si", 0.0989, 0.9486, 0.5786], ["O", 0.4892, 0.3557, 0.7183], ["Hf", 0.5119, 0.9951, 0.8207], ["O", 0.5123, 0.807, 0.9566], ["O", 0.9683, 0.0016, 0.5575], ["O", 0.8391, 0.2868, 0.7051], ["O", 0.2773, 0.1899, 0.752], ["Hf", 0.0948, 0.2476, 0.5829], ["O", 0.8743, 0.7733, 0.6905], ["Si", 0.3217, 0.2841, 0.8824], ["O", 0.6412, 0.7432, 0.7261], ["O", 0.0521, 0.8549, 0.6148]]}, "structure_after_r2scan": {"lattice_angstrom": [[10.88, 0.0, 0.0], [0.0, 10.88, 0.0], [0.0, 0.0, 31.991]], "sites_fractional": [["Si", 0.0229, 0.0162, 0.424], ["Si", 0.2293, 0.221, 0.4244], ["Si", 0.025, 0.5272, 0.4247], ["Si", 0.2292, 0.7352, 0.423], ["Si", 0.507, 0.0084, 0.4223], ["Si", 0.7205, 0.2256, 0.4294], ["Si", 0.5099, 0.5241, 0.4265], ["Si", 0.717, 0.7268, 0.4233], ["Si", 0.1263, 0.3749, 0.3848], ["Si", 0.3686, 0.1199, 0.381], ["Si", 0.1223, 0.8745, 0.3809], ["Si", 0.3719, 0.6256, 0.3823], ["Si", 0.6206, 0.3751, 0.3869], ["Si", 0.8712, 0.1255, 0.3865], ["Si", 0.6182, 0.8695, 0.3809], ["Si", 0.8714, 0.6241, 0.3845], ["Si", 0.9969, 0.251, 0.3419], ["Si", 0.2479, 0.9957, 0.3384], ["Si", 0.9952, 0.7483, 0.3401], ["Si", 0.2496, 0.4971, 0.3403], ["Si", 0.4996, 0.2501, 0.3412], ["Si", 0.7497, 0.9997, 0.3412], ["Si", 0.4943, 0.7478, 0.3387], ["Si", 0.7485, 0.4957, 0.3416], ["Si", 0.125, 0.125, 0.2976], ["Si", 0.375, 0.375, 0.2976], ["Si", 0.125, 0.625, 0.2976], ["Si", 0.375, 0.875, 0.2976], ["Si", 0.625, 0.125, 0.2976], ["Si", 0.875, 0.375, 0.2976], ["Si", 0.625, 0.625, 0.2976], ["Si", 0.875, 0.875, 0.2976], ["Si", 0.0, 0.0, 0.2551], ["Si", 0.25, 0.25, 0.2551], ["Si", 0.0, 0.5, 0.2551], ["Si", 0.25, 0.75, 0.2551], ["Si", 0.5, 0.0, 0.2551], ["Si", 0.75, 0.25, 0.2551], ["Si", 0.5, 0.5, 0.2551], ["Si", 0.75, 0.75, 0.2551], ["Si", 0.125, 0.375, 0.2125], ["Si", 0.375, 0.125, 0.2125], ["Si", 0.125, 0.875, 0.2125], ["Si", 0.375, 0.625, 0.2125], ["Si", 0.625, 0.375, 0.2125], ["Si", 0.875, 0.125, 0.2125], ["Si", 0.625, 0.875, 0.2125], ["Si", 0.875, 0.625, 0.2125], ["Si", 0.0, 0.25, 0.17], ["Si", 0.25, 0.0, 0.17], ["Si", 0.0, 0.75, 0.17], ["Si", 0.25, 0.5, 0.17], ["Si", 0.5, 0.25, 0.17], ["Si", 0.75, 0.0, 0.17], ["Si", 0.5, 0.75, 0.17], ["Si", 0.75, 0.5, 0.17], ["Si", 0.125, 0.125, 0.1275], ["Si", 0.375, 0.375, 0.1275], ["Si", 0.125, 0.625, 0.1275], ["Si", 0.375, 0.875, 0.1275], ["Si", 0.625, 0.125, 0.1275], ["Si", 0.875, 0.375, 0.1275], ["Si", 0.625, 0.625, 0.1275], ["Si", 0.875, 0.875, 0.1275], ["Si", 0.9965, 0.0043, 0.0855], ["Si", 0.2543, 0.247, 0.0853], ["Si", 0.0012, 0.499, 0.0835], ["Si", 0.2505, 0.7489, 0.0844], ["Si", 0.5005, 0.0002, 0.0851], ["Si", 0.751, 0.2513, 0.0835], ["Si", 0.5006, 0.5033, 0.0841], ["Si", 0.7557, 0.7437, 0.0858], ["Si", 0.1286, 0.3707, 0.0427], ["Si", 0.3828, 0.1268, 0.0409], ["Si", 0.1249, 0.8798, 0.0451], ["Si", 0.3759, 0.6293, 0.0394], ["Si", 0.6318, 0.383, 0.0411], ["Si", 0.8748, 0.1272, 0.0395], ["Si", 0.6291, 0.8716, 0.0465], ["Si", 0.8802, 0.6248, 0.039], ["Si", 0.0308, 0.2257, 0.9991], ["Si", 0.2338, 0.0174, 0.0033], ["Si", 0.9814, 0.7836, 0.002], ["Si", 0.2753, 0.4726, 0.0018], ["Si", 0.4887, 0.2779, 0.0007], ["Si", 0.7643, 0.9736, 0.0025], ["Si", 0.5305, 0.7361, 0.0015], ["Si", 0.7334, 0.5258, 0.9954], ["O", 0.929, 0.1928, 0.6146], ["O", 0.5804, 0.1136, 0.8637], ["O", 0.2641, 0.255, 0.5607], ["O", 0.4366, 0.7491, 0.5435], ["Hf", 0.1223, 0.3028, 0.7325], ["O", 0.1815, 0.4679, 0.5117], ["Si", 0.171, 0.4777, 0.6444], ["O", 0.7755, 0.4908, 0.9475], ["O", 0.2039, 0.5883, 0.8781], ["O", 0.0485, 0.7481, 0.958], ["Hf", 0.4782, 0.7419, 0.7681], ["O", 0.1892, 0.8683, 0.6873], ["O", 0.7276, 0.5107, 0.7102], ["O", 0.4377, 0.4785, 0.4676], ["Hf", 0.416, 0.387, 0.6608], ["Si", 0.036, 0.442, 0.5135], ["Hf", 0.3678, 0.8376, 0.6594], ["O", 0.8574, 0.6718, 0.7699], ["Hf", 0.2923, 0.9764, 0.9003], ["O", 0.224, 0.3904, 0.6831], ["O", 0.8719, 0.8781, 0.9868], ["O", 0.5557, 0.2425, 0.9569], ["Hf", 0.6679, 0.2642, 0.8209], ["O", 0.1138, 0.9678, 0.7776], ["O", 0.5206, 0.3809, 0.81], ["Hf", 0.4206, 0.6414, 0.5923], ["O", 0.5197, 0.7305, 0.6389], ["Hf", 0.0659, 0.7221, 0.8994], ["O", 0.6846, 0.0121, 0.9614], ["O", 0.7307, 0.2383, 0.4803], ["O", 0.6731, 0.8267, 0.8924], ["O", 0.2181, 0.5161, 0.9565], ["Hf", 0.6543, 0.1391, 0.9204], ["O", 0.7958, 0.6319, 0.631], ["O", 0.6777, 0.2068, 0.5706], ["O", 0.9012, 0.7028, 0.8747], ["O", 0.6177, 0.6237, 0.4396], ["O", 0.1624, 0.0717, 0.5983], ["O", 0.0752, 0.7041, 0.7349], ["O", 0.011, 0.2995, 0.5277], ["O", 0.1967, 0.9052, 0.5435], ["Hf", 0.8299, 0.6026, 0.5711], ["Si", 0.9897, 0.6058, 0.762], ["O", 0.0663, 0.5731, 0.8037], ["O", 0.6731, 0.3732, 0.8738], ["Hf", 0.2165, 0.8398, 0.7496], ["O", 0.7746, 0.0334, 0.6423], ["O", 0.9763, 0.5274, 0.5496], ["O", 0.3747, 0.7415, 0.7158], ["O", 0.2585, 0.429, 0.7695], ["Hf", 0.8315, 0.504, 0.8891], ["O", 0.5032, 0.6506, 0.8954], ["Hf", 0.5361, 0.5047, 0.8593], ["O", 0.8608, 0.0189, 0.7311], ["O", 0.3981, 0.4036, 0.8857], ["O", 0.1551, 0.8698, 0.8838], ["O", 0.4784, 0.9812, 0.4727], ["Hf", 0.8527, 0.8933, 0.506], ["Si", 0.1534, 0.4857, 0.9131], ["O", 0.5556, 0.4896, 0.6377], ["O", 0.4501, 0.8914, 0.8832], ["O", 0.0851, 0.5908, 0.6563], ["O", 0.8434, 0.7634, 0.5474], ["O", 0.3203, 0.0247, 0.8362], ["Hf", 0.5767, 0.3662, 0.5739], ["Hf", 0.3566, 0.1163, 0.592], ["Hf", 0.8876, 0.1409, 0.6787], ["Hf", 0.6599, 0.6257, 0.6687], ["O", 0.4437, 0.0338, 0.5474], ["O", 0.2675, 0.7198, 0.7916], ["O", 0.7584, 0.3653, 0.778], ["Hf", 0.0483, 0.7639, 0.666], ["O", 0.4493, 0.601, 0.8103], ["O", 0.959, 0.467, 0.7386], ["O", 0.2972, 0.2574, 0.4673], ["O", 0.1298, 0.1166, 0.9872], ["O", 0.289, 0.7504, 0.6151], ["Hf", 0.3581, 0.8815, 0.5137], ["O", 0.9166, 0.3663, 0.8628], ["O", 0.455, 0.261, 0.6189], ["O", 0.5019, 0.2765, 0.5243], ["O", 0.0584, 0.1882, 0.6912], ["O", 0.9711, 0.4708, 0.4686], ["O", 0.3969, 0.9094, 0.771], ["Hf", 0.5965, 0.1266, 0.5063], ["Hf", 0.9253, 0.0552, 0.7897], ["Hf", 0.7966, 0.8281, 0.7409], ["O", 0.7877, 0.1303, 0.8144], ["O", 0.3897, 0.0056, 0.6404], ["O", 0.6052, 0.8404, 0.8052], ["Hf", 0.2483, 0.5578, 0.8139], ["O", 0.7262, 0.0077, 0.529], ["Si", 0.5352, 0.7886, 0.9084], ["O", 0.1243, 0.1201, 0.4373], ["O", 0.9791, 0.9507, 0.4668], ["O", 0.2906, 0.2666, 0.8304], ["O", 0.3087, 0.5176, 0.6291], ["Hf", 0.3418, 0.3831, 0.5095], ["O", 0.1, 0.3892, 0.6133], ["O", 0.6931, 0.4943, 0.5584], ["O", 0.9964, 0.2798, 0.9533], ["O", 0.7619, 0.8028, 0.464], ["O", 0.5247, 0.1524, 0.7862], ["O", 0.1241, 0.6348, 0.4378], ["O", 0.1677, 0.3472, 0.8941], ["O", 0.3127, 0.1624, 0.9058], ["O", 0.7081, 0.5931, 0.8476], ["Si", 0.81, 0.4087, 0.7335], ["O", 0.0537, 0.1094, 0.8507], ["Hf", 0.7575, 0.769, 0.8422], ["O", 0.0125, 0.5303, 0.9145], ["Hf", 0.981, 0.2292, 0.8935], ["O", 0.6268, 0.629, 0.9873], ["O", 0.2855, 0.9537, 0.9608], ["O", 0.378, 0.3722, 0.9872], ["Hf", 0.1879, 0.1193, 0.8072], ["O", 0.8545, 0.8849, 0.802], ["O", 0.0334, 0.212, 0.7775], ["O", 0.8239, 0.1577, 0.9054], ["O", 0.4317, 0.4786, 0.5596], ["O", 0.6085, 0.1171, 0.4363], ["Hf", 0.8055, 0.0852, 0.586], ["Hf", 0.4073, 0.3, 0.7705], ["O", 0.2913, 0.8009, 0.4635], ["Si", 0.0944, 0.9492, 0.5771], ["O", 0.4723, 0.3511, 0.7164], ["Hf", 0.4959, 0.9988, 0.8206], ["O", 0.5024, 0.8077, 0.9572], ["O", 0.9645, 0.0022, 0.5561], ["O", 0.8211, 0.2903, 0.7025], ["O", 0.2607, 0.19, 0.7514], ["Hf", 0.0855, 0.2436, 0.5793], ["O", 0.8832, 0.7938, 0.6902], ["Si", 0.3066, 0.2892, 0.8808], ["O", 0.6331, 0.7488, 0.7239], ["O", 0.0482, 0.8531, 0.6124]]}, "definitions": "The barrier for holes is the channel's valence edge less the insulator's, and that for electrons is the insulator's conduction edge less the channel's. By our own rule, the glass's valence edge passes over one filled level for every 20 anions, which in oxides usually puts it 0.2 to 0.7 eV under the highest, and with nitrogen can put it further. Its conduction edge passes over up to as many empty levels that are spread over fewer than ten atoms.", "run_times": ["r²SCAN and HSE06 on the channel's crystal in our DFT code (8 atoms): 26 s on 16 vCPUs (Intel Xeon).", "melt, quench and vibrations of the glass with PET-MAD, 6 runs (105 atoms): 2,193 to 2,435 s each on 4 vCPUs (AMD EPYC).", "r²SCAN relaxation of the glass in our DFT code, 6 runs (105 atoms): 224 to 977 s each on 16 vCPUs (AMD EPYC, Intel Xeon).", "levels of the glass in our DFT code, once with HSE06 and twice with dielectric-dependent PBE0, 6 runs (105 atoms): 405 to 776 s each on 16 vCPUs (AMD EPYC, Intel Xeon).", "melt and quench of the insulator on the channel with PET-MAD, 10 runs (224 atoms): 800 to 1,470 s each on 16 vCPUs (AMD EPYC, Intel Xeon).", "r²SCAN relaxation of the stack in our DFT code, 10 runs (224 atoms): 174 to 347 s each on 16 vCPUs (AMD EPYC, Intel Xeon)."]}